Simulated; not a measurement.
{"formula": "Ti6Mn5Ga", "space_group": "Immm", "property": "magnetic ground state among collinear orders", "method": {"name": "r²SCAN", "program": "dft", "known_error": "On metals of V to Ni other than oxides and halides in our tests, it told rightly whether a magnet has a net moment or is an antiferromagnet in 82 of 96, made strong magnets' net moments 14% too large on average, and gave moments to 13 of 22 that have no magnetic order. Its competing phases and elements may have used any of our builds. Put on one zero, their energies agreed within 0.13 meV per atom in nine of ten, but about one magnetic run in fifty ended in another state."}, "notes": ["The moments are spins alone, and a site's is that within a sphere whose radius is about 0.4 of its atom's shortest bond.", "A label such as Ti1 counts that element's sites, in the structure's order.", "Moments that are too large can reverse the polarisation's sign, as they do in iron.", "In our tests r²SCAN made most magnetic metals' net moments too large, a few by over half. A weak moment can be several times too large, and even a large one may not be real."], "caution": "Some of these results are doubtful; see the notes after them.", "values": {"magnetic_order": "ferrimagnetic", "kind_of_order_is_decided_in_this_method": true, "net_moment_μB_per_formula_unit": 5.09, "magnetisation_T": 0.34, "site_moments_μB": {"Ti1": -0.87, "Ti2": -0.86, "Mn1": 2.48, "Mn2": 2.57, "Mn3": 2.43, "Ga": -0.05}, "spin_polarisation_at_fermi_level_percent": -46, "list_of_orders": [{"order": "parallel spins on Mn1, Mn2 and Mn3 with Ti1 and Ti2 opposed", "energy_meV_per_magnetic_atom": 0}, {"order": "spins opposed in none of the Mn1–Mn2 pairs at 3.07 Å, 1/4 of the Mn2–Mn3 pairs at 3.07 Å and none of the Mn1–Mn3 pairs at 4.33 Å", "energy_meV_per_magnetic_atom": 111}, {"order": "spins opposed in half of the Mn1–Mn2 pairs at 3.07 Å, 1/4 of the Mn2–Mn3 pairs at 3.07 Å and half of the Mn1–Mn3 pairs at 4.33 Å (0.3 to 2.6 μB on Mn)", "energy_meV_per_magnetic_atom": 120}]}, "structure": {"cell": {"a": 4.374, "b": 6.143, "c": 13.014}, "sites": [["Ti", "4g", 0, 0.2406, 0], ["Ti", "8l", 0, 0.2553, 0.3293], ["Mn", "2b", 0, 0.5, 0.5], ["Mn", "4i", 0, 0, 0.166], ["Mn", "4j", 0.5, 0, 0.3324], ["Ga", "2c", 0.5, 0.5, 0]], "relaxed_in": "r²SCAN", "starting_structure": "a calculated one from the Alexandria database"}, "ground_state": {"method": "r²SCAN", "program": "dft", "energy_above_hull_meV_per_atom": 26}, "notes_on_the_results": {"notes": ["By their coarse meshes of k-points, the list's energies can be several meV off.", "The polarisation is averaged over about 0.1 eV, and is negative since it favours the minority spin.", "This is the lowest state found from 30 collinear starts. The list's distances and energies, per Mn, are from rougher runs with fewer k-points, on the structure relaxed from parallel spins. With the two compared states relaxed and with the full k-points, the best other state whose large spins aren't parallel (spins opposed in none of the Mn1–Mn2 pairs at 3.07 Å, 1/4 of Mn2–Mn3 at 3.07 Å and half of Mn1–Mn3 at 4.33 Å) lies 7.7 meV per Mn higher. The best other state turns over less often than the simplest orders do, as with two layers up and two down, or unevenly, as with one spin in four. Against parallel spins, the lowest of the simplest lies at +111 meV per Mn in the rougher runs. The list leaves out further states, from +121 up.", "The best other state has relaxed into a structure that differs from the ground state's by a strain of up to 1.9% and shifts of up to 0.17 Å. A start with parallel spins that is relaxed from there reaches no clearly lower form."]}}